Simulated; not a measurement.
{"formula": "Mg5ZnO6", "space_group": "C2/m", "property": "self-trapping of a carrier as a small polaron", "of": {"carrier": "electron"}, "method": {"name": "r²SCAN supercell at one k-point, searched from several distortions in PBEsol, with the carrier's self-interaction avoided by taking its energy from an orbital of the distorted, neutral cell and its forces from a run with a twentieth of it, and corrected for the cell's size", "program": "VASP 6.6.1, with our DFT code for the permittivities, and pydefect 0.10.1 for the correction", "known_error": "In 34 cases in oxides and halides, of which only three were free holes, it agreed with measurement on whether a carrier traps itself."}, "notes": ["A starting distortion around a single atom was calculated for Zn and Mg, and for no other element.", "Only a few of the crystal's bonds and sites were distorted, so a trap elsewhere isn't ruled out.", "The remaining notes are on the crystal's structure and ground state.", "The gap in r²SCAN is typically 20 to 30% too narrow, by our tests."], "structure": {"cell": {"a": 5.164, "b": 8.94, "c": 5.163, "beta": 109.51}, "sites": [["Mg", "2a", 0, 0, 0], ["Mg", "4g", 0, 0.3346, 0], ["Mg", "4h", 0, 0.1669, 0.5], ["Zn", "2d", 0, 0.5, 0.5], ["O", "4i", 0.2467, 0, 0.7535], ["O", "8j", 0.2472, 0.1687, 0.2479]], "relaxed_in": "r²SCAN", "starting_structure": "a calculated one from the Alexandria database"}, "values": {"trapping_energy_eV": 0.0}, "ground_state": {"method": "r²SCAN", "program": "our DFT code", "energy_above_hull_meV_per_atom": 15, "magnetic_order": "none"}, "notes_on_the_results": {"notes": ["The supercell has 96 atoms, and its images lie 10.3 Å apart. In that cell, at one mean-value k-point, away from Γ, VASP relaxed four starting distortions with PBEsol, and then with r²SCAN the lowest that stayed localised and the likeliest that didn't. In r²SCAN, at that k-point, the undistorted cell's lowest empty orbital is 52% on O, 25% on Zn and 23% on Mg, counting only what lies within spheres about the atoms, which would miss much of it if it is s-like.", "No self-trapped electron was found. Held on a single Zn (one with 6 O neighbours), it costs 0.43 eV more than a free electron at the conduction-band bottom, and is on the verge of spreading out. So the trapping energy is given as 0. A large polaron, wider than the cell, isn't ruled out."]}, "run_times": {"this_property": ["Our DFT code, r²SCAN single point (12 atoms, 84 k-points): 6 s on 4 vCPUs (AMD EPYC).", "Our DFT code, r²SCAN DFPT Γ-point phonons, permittivity and Born charges with their ground state (12 atoms, 84 k-points, further k-points of its own for the field's response): 22 s on 16 vCPUs (AMD EPYC).", "pydefect, finite-size charge corrections, 2 runs: 2 s each on 4 vCPUs (Intel Xeon)."]}}